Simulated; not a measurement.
{"formula": "C12H14Cl2N2Pd", "space_group": "P-1", "property": "electric field gradients and quadrupole couplings", "method": {"name": "r²SCAN+rVV10", "program": "dft", "known_error": "In our tests on 74 crystals, 83 quadrupole couplings of various elements lay typically 10% from the measured ones, and within 25% four times in five, though small ones can be far off."}, "notes": ["The gradients are for atoms at rest. Vzz is the tensor's principal value of largest size. A coupling is the size of eQVzz/h, for the isotope's tabulated quadrupole moment Q (Stone, IAEA, INDC(NDS)-0833, 2021). A site's number counts its element's sites in the structure's order.", "Our tests had no ²H, and no ¹⁴N in a molecule. Where water or a CH₃, NH₃ or NH₄ group turns, a measured coupling is an average, and can be far smaller.", "The remaining notes are on the crystal's structure and ground state.", "In a crystal of molecules, the gap in r²SCAN+rVV10 was typically 35 to 45% narrower than by G₀W₀ in our tests."], "caution": "Some of these results are doubtful; see the notes after them.", "values": {"sites": {"N": {"Vzz_1e21_V_per_m2": -4.13, "asymmetry": 0.14, "isotope": "14N", "quadrupole_coupling_size_MHz": 2.04, "highest_NQR_line_MHz": 1.6}, "H1": {"Vzz_1e21_V_per_m2": 2.84, "asymmetry": 0.09, "isotope": "2H", "quadrupole_coupling_size_MHz": 0.196, "highest_NQR_line_MHz": 0.152}, "H2": {"Vzz_1e21_V_per_m2": 2.77, "asymmetry": 0.03, "isotope": "2H", "quadrupole_coupling_size_MHz": 0.192, "highest_NQR_line_MHz": 0.145}, "H3": {"Vzz_1e21_V_per_m2": 2.81, "asymmetry": 0.03, "isotope": "2H", "quadrupole_coupling_size_MHz": 0.194, "highest_NQR_line_MHz": 0.147}, "H4": {"Vzz_1e21_V_per_m2": 2.82, "asymmetry": 0.04, "isotope": "2H", "quadrupole_coupling_size_MHz": 0.195, "highest_NQR_line_MHz": 0.148}, "H5": {"Vzz_1e21_V_per_m2": 2.8, "asymmetry": 0.03, "isotope": "2H", "quadrupole_coupling_size_MHz": 0.194, "highest_NQR_line_MHz": 0.146}, "H6": {"Vzz_1e21_V_per_m2": 2.82, "asymmetry": 0.07, "isotope": "2H", "quadrupole_coupling_size_MHz": 0.195, "highest_NQR_line_MHz": 0.15}, "H7": {"Vzz_1e21_V_per_m2": 2.72, "asymmetry": 0.05, "isotope": "2H", "quadrupole_coupling_size_MHz": 0.188, "highest_NQR_line_MHz": 0.143}, "Pd": {"Vzz_1e21_V_per_m2": null}, "C1": {"Vzz_1e21_V_per_m2": -2.46, "asymmetry": 0.84}, "C2": {"Vzz_1e21_V_per_m2": 1.03, "asymmetry": 0.56}, "C3": {"Vzz_1e21_V_per_m2": 3.31, "asymmetry": 0.12}, "C4": {"Vzz_1e21_V_per_m2": 3.24, "asymmetry": 0.15}, "C5": {"Vzz_1e21_V_per_m2": 3.62, "asymmetry": 0.05}, "C6": {"Vzz_1e21_V_per_m2": -2.78, "asymmetry": 0.83}, "Cl": {"Vzz_1e21_V_per_m2": 18.7, "asymmetry": 0.11, "Vzz_axis": "towards a neighbouring Pd", "isotope": "35Cl", "quadrupole_coupling_size_MHz": 36.9, "highest_NQR_line_MHz": 18.5}}}, "structure": {"cell": {"a": 5.662, "b": 7.127, "c": 8.368, "alpha": 69.81, "beta": 80.12, "gamma": 85.42}, "sites": [["N", "2i", 0.2612, 0.8763, 0.8692], ["H", "2i", 0.071, 0.9434, 0.6669], ["H", "2i", 0.1876, 0.6648, 0.4837], ["H", "2i", 0.2129, 0.3703, 0.0889], ["H", "2i", 0.2689, 0.3899, 0.3722], ["H", "2i", 0.2968, 0.9062, 0.3709], ["H", "2i", 0.4714, 0.7968, 0.0634], ["H", "2i", 0.4952, 0.6976, 0.3943], ["Pd", "1a", 0, 0, 0], ["C", "2i", 0.2315, 0.8694, 0.716], ["C", "2i", 0.3415, 0.7594, 0.4594], ["C", "2i", 0.3686, 0.3024, 0.1482], ["C", "2i", 0.3937, 0.7726, 0.6241], ["C", "2i", 0.4013, 0.3131, 0.3054], ["C", "2i", 0.4574, 0.7914, 0.9376], ["Cl", "2i", 0.0722, 0.3122, 0.7935]], "relaxed_in": "r²SCAN+rVV10", "starting_structure": "a measured one from the Crystallography Open Database"}, "ground_state": {"method": "r²SCAN+rVV10", "program": "dft", "energy_above_hull_meV_per_atom": 187, "magnetic_order": "none"}, "notes_on_the_results": {"notes": ["In 10²¹ V/m², Vzz comes out as −9.5 (asymmetry 0.10) at Pd. That isn't given as a value, since it's what is left of large parts that cancel, on which our codes have disagreed.", "By Löwdin's projections, Cl's p orbital along the axis of Vzz holds 1.65 electrons, and the two across it 1.96 each on average. These counts move charge from anions to cations, so they compare only between sites with like neighbours, and to about 0.03 electron. In our tests such counts followed large changes of a gradient, but not always those of about 10%.", "Where the asymmetry is near 1, Vzz's sign and axis say little."]}, "run_times": {"this_property": ["r²SCAN+rVV10 single point with electric field gradients (31 atoms, 144 k-points): 11 s on 16 vCPUs (AMD EPYC).", "r²SCAN+rVV10 single point (31 atoms, 144 k-points): 19 s on 16 vCPUs (AMD EPYC).", "Together these used 8.0 vCPU-minutes."]}}